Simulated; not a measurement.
{"formula": "K2MgV3F12", "space_group": "C2/m", "property": "magnetic ground state among collinear orders", "method": {"name": "r²SCAN+U (U = 1 eV on V)", "program": "dft", "known_error": "On oxides and halides with a U in our tests, it told rightly whether a magnet has a net moment or is an antiferromagnet in 158 of 184, missed measured ordered moments by 0.3 μB on average, and gave an order to 10 of 11 that really have none. Its competing phases and elements may have used any of our builds. Put on one zero, their energies agreed within 0.13 meV per atom in nine of ten, but about one magnetic run in fifty ended in another state."}, "notes": ["The moments are spins alone, and a site's is that within a sphere whose radius is about 0.4 of its atom's shortest bond.", "A label such as V2 counts that element's sites, in the structure's order.", "The polarisation is averaged over about 0.1 eV.", "With a U, an order of the d orbitals can distort a crystal far more than it really does."], "caution": "Some of these results are doubtful; see the notes after them.", "values": {"magnetic_order": "ferromagnetic", "kind_of_order_is_decided_in_this_method": false, "net_moment_μB_per_formula_unit": 7.0, "magnetisation_T": 0.29, "site_moments_μB": {"V2": 1.89, "V1": 1.55}, "spin_polarisation_at_fermi_level_percent": 100, "whole_band_gap_of_the_insulating_spin_eV": 6.44, "list_of_orders": [{"order": "parallel spins", "energy_meV_per_magnetic_atom": 0}, {"order": "spins opposed in none of the V–V pairs at 3.70 Å, all at 6.30 Å and none at 6.41 Å", "energy_meV_per_magnetic_atom": 0.3}, {"order": "spins opposed in 1/3 of the V–V pairs at 3.70 Å, 1/3 at 6.30 Å and 2/3 at 6.41 Å", "energy_meV_per_magnetic_atom": 6.4}, {"order": "spins opposed in 2/3 of the V–V pairs at 3.70 Å, 1/3 at 6.30 Å and 2/3 at 6.41 Å", "energy_meV_per_magnetic_atom": 11.4}]}, "structure": {"cell": {"a": 12.634, "b": 7.34, "c": 7.339, "beta": 124.43}, "sites": [["K", "4i", 0.3344, 0, 0.671], ["Mg", "2a", 0, 0, 0], ["V", "2c", 0, 0, 0.5], ["V", "4e", 0.25, 0.25, 0], ["F", "4i", 0.0627, 0, 0.3164], ["F", "4i", 0.3199, 0, 0.0666], ["F", "8j", 0.1258, 0.1947, 0.0756], ["F", "8j", 0.1292, 0.1863, 0.6759]], "relaxed_in": "r²SCAN+U (U = 1 eV on V)", "starting_structure": "a calculated one from the Alexandria database"}, "ground_state": {"method": "r²SCAN+U", "program": "dft", "energy_above_hull_meV_per_atom": 26}, "notes_on_the_results": {"notes": ["By their coarse meshes of k-points, the list's energies can be several meV off.", "The crystal's relaxation began in space group R-3m with 18 atoms in the primitive cell, and didn't keep that symmetry.", "The magnetic order is undecided, since the lowest states are too close to rank with confidence. One of them has a net moment of 3.0 μB per formula unit, and the values are for another.", "This is the lowest state found from eight collinear starts. The list's distances and energies, per V, are from rougher runs with fewer k-points, on the structure to which parallel spins first relaxed. With the two compared states relaxed and with the full k-points, the best other state (spins opposed in 2/3 of the pairs at 3.70 Å, 2/3 at 6.30 Å and 2/3 at 6.41 Å) lies 2.5 meV per V higher. The list leaves out further states, from +11.7 up.", "Parallel spins gain 9.6 meV per V by a distortion that changes the crystal's symmetry, to which an opposed order led, and the comparison allows for that.", "The electrons with a U may settle in several states, and this is the lowest that a search found in this cell. The orbitals with a U have less symmetry than the starting structure, and the atoms were free to follow.", "The ground state's Fermi level lies about 0.2 eV above a gap of about 0.4 eV, with 1 electron between them for every 18 atoms, and about 0.3 eV below a gap of about 1.2 eV, with 2 holes between them for every 18 atoms. It is a half-metal, with its gap in the minority spin.", "The crystal comes out as a metal with its U, which suits insulators: a U favours moments, and an order of charges or orbitals that would open a gap can be missed."]}}